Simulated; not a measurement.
{"formula": "Cs2BeGeO4", "space_group": "Fddd", "property": "effective masses", "method": {"name": "r²SCAN without spin–orbit coupling or phonons, as the bare bands' conductivity masses, averaged over each edge's carriers at 300 K", "program": "The DFT code and BoltzTraP2 26.3.1", "known_error": "We have no test on bands as narrow as its holes', whose masses depend strongly on the functional, and whose real carriers often hop as small polarons, while in our tests the electrons' masses of 12 semiconductors were 8% off HSE06's."}, "notes": ["A carrier's mass is the harmonic mean over directions.", "The distance to the next band is the least at one k-point, among the states within 0.1 eV of the edge.", "Values are capped at 50 mₑ. A heavier mass is only rough, and the interpolation's noise can make it far too light.", "The remaining notes are on the crystal's structure and ground state.", "The gap in r²SCAN is typically 20 to 30% too narrow, by our tests."], "structure": {"origin_choice": 2, "cell": {"a": 4.661, "b": 12.067, "c": 21.943}, "sites": [["Cs", "16g", 0.125, 0.125, 0.4515], ["Be", "8a", 0.125, 0.125, 0.125], ["Ge", "8b", 0.125, 0.125, 0.625], ["O", "32h", 0.112, 0.2997, 0.3348]], "relaxed_in": "r²SCAN", "starting_structure": "a calculated one from the Alexandria database"}, "values": {"electron_mass_mₑ": 0.43, "electron_masses_by_direction_mₑ": {"along a": 0.4, "along b": 0.41, "along c": 0.49}, "electron_density_of_states_mass_mₑ": 0.43, "effective_density_of_conduction_states_at_300_K_per_cm3": 7e+18, "conduction_bottom_at": "Γ", "distance_to_the_next_conduction_band_eV": 0.88, "hole_mass_mₑ": 5.9, "hole_masses_by_direction_mₑ": {"along a": 2.4, "along b": 12, "along c": "over 50"}, "hole_density_of_states_mass_mₑ": 9.6, "effective_density_of_valence_states_at_300_K_per_cm3": 7.5e+20, "valence_top_at": "Γ", "distance_to_the_next_valence_band_eV": 0.0}, "ground_state": {"method": "r²SCAN", "program": "dft", "energy_above_hull_meV_per_atom": 69, "magnetic_order": "none"}, "notes_on_the_results": {"notes": ["Holes, whose edge lies at Γ: 2.36 mₑ along a, 12.4 along b and 630 along c, with a harmonic mean of 5.94. Their density-of-states mass, with all bands and valleys, is 9.62 mₑ. At the edge's own wavevector, the next band lies 0.01 eV lower. Among the states within 0.1 eV of the edge, that vertical distance falls to zero."]}, "run_times": {"this_property": ["r²SCAN single point with band energies, 6 runs (16 atoms, 40 k-points): from 3 s (bands at 39 k-points) to 23 s (bands at 320 k-points) on 16 vCPUs, summing to 55 s.", "BoltzTraP2, band interpolation and Boltzmann transport (16 atoms, 7 bands, 258 irreducible k-points): 8 s on 4 vCPUs (Intel Xeon).", "Together these used 15 vCPU-minutes."]}}